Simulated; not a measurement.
{"formula": "MgZnAl6", "space_group": "Amm2", "property": "electric field gradients and quadrupole couplings", "method": {"name": "r²SCAN", "program": "dft", "known_error": "In our tests on 74 crystals, 83 quadrupole couplings of various elements lay typically 10% from the measured ones, and within 25% four times in five, though small ones can be far off."}, "notes": ["The gradients are for atoms at rest. Vzz is the tensor's principal value of largest size. A coupling is the size of eQVzz/h, for the isotope's tabulated quadrupole moment Q (Stone, IAEA, INDC(NDS)-0833, 2021). A site's number counts its element's sites in the structure's order."], "caution": "Some of these results are doubtful; see the notes after them.", "values": {"sites": {"Mg": {"Vzz_1e21_V_per_m2": 0.22, "asymmetry": 0.59, "isotope": "25Mg", "quadrupole_coupling_size_MHz": 1.05, "highest_NQR_line_MHz": 0.297}, "Zn": {"Vzz_1e21_V_per_m2": null}, "Al1": {"Vzz_1e21_V_per_m2": 0.31, "asymmetry": 0.82, "Vzz_axis": "along c", "isotope": "27Al", "quadrupole_coupling_size_MHz": 1.1, "highest_NQR_line_MHz": 0.299}, "Al2": {"Vzz_1e21_V_per_m2": -0.02}, "Al3": {"Vzz_1e21_V_per_m2": -0.55, "asymmetry": 0.62, "Vzz_axis": "at 54° to its shortest bond (to Al)", "isotope": "27Al", "quadrupole_coupling_size_MHz": 1.97, "highest_NQR_line_MHz": 0.554}, "Al4": {"Vzz_1e21_V_per_m2": 0.57, "asymmetry": 0.4, "Vzz_axis": "towards a neighbouring Zn", "isotope": "27Al", "quadrupole_coupling_size_MHz": 2.03, "highest_NQR_line_MHz": 0.592}}}, "structure": {"cell": {"a": 3.996, "b": 8.161, "c": 8.08}, "sites": [["Mg", "2a", 0, 0, 0], ["Zn", "2b", 0.5, 0, 0.2478], ["Al", "2a", 0, 0, 0.49], ["Al", "2b", 0.5, 0, 0.7402], ["Al", "4d", 0, 0.2476, 0.745], ["Al", "4e", 0.5, 0.2441, 0.4936]], "relaxed_in": "r²SCAN", "starting_structure": "a calculated one from the Alexandria database"}, "ground_state": {"method": "r²SCAN", "program": "dft", "energy_above_hull_meV_per_atom": 57, "magnetic_order": "none"}, "notes_on_the_results": {"notes": ["In 10²¹ V/m², Vzz comes out as −0.2 (asymmetry 0.25) at Zn. That isn't given as a value, since it changes much with the k-points.", "At Al1, a coarser mesh of k-points changes the gradient by 7%.", "At Al2, a coarser mesh of k-points changes the gradient by 156%.", "By Löwdin's projections, Al1's p orbital along the axis of Vzz holds 0.74 electrons, and the two across it 0.70 each on average; Al3's p orbital along the axis of Vzz holds 0.87 electrons, and the two across it 0.75 each on average; Al4's p orbital along the axis of Vzz holds 0.87 electrons, and the two across it 0.75 each on average. These counts move charge from anions to cations, so they compare only between sites with like neighbours, and to about 0.03 electron. In our tests an imbalance of under 0.2 electron followed the gradient poorly.", "At Mg, a coarser mesh of k-points may change the gradient by up to a quarter, or by 0.04 × 10²¹ V/m² where it is small.", "At Al2 the asymmetry comes out as 0.25, with Vzz along b, and 27Al's coupling and highest NQR line as 0.066 and 0.019 MHz. Only Vzz is given as a value, and it shows only that the gradient is near zero, since in a metal so small a one may be mostly the k-mesh's noise.", "Where the asymmetry is near 1, Vzz's sign and axis say little."]}, "run_times": {"this_property": ["r²SCAN single point with electric field gradients, 2 runs (8 atoms): 11 s (1,440 k-points) and 14 s (2,940 k-points) on 16 vCPUs (AMD EPYC).", "r²SCAN single point (8 atoms, 700 k-points): 19 s on 4 vCPUs (AMD EPYC).", "Together these used 7.9 vCPU-minutes."]}}